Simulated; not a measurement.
{"formula": "C16H8F4I2N2O2", "space_group": "P-1", "property": "refractive index and optical absorption", "method": {"name": "r²SCAN+rVV10 by independent particles, moved to HSE06's gap, without excitons, local fields, phonons or spin–orbit coupling", "program": "dft", "known_error": "In our tests on three crystals of molecules or rare-gas atoms the refractive index was 6 to 9% too high, partly because their relaxed cells are denser than the measured ones."}, "notes": ["The onsets rest on HSE06's gap, which is too narrow in such crystals, and leave out excitons, which lower a real edge and so take back much of that error, or reverse it. In our two tests, that gap lay 0.3 and 0.4 eV above the measured edge of absorption.", "Coordinates of k are in the reciprocal axes of the conventional cell."], "caution": "The crystal's structure or ground state is in some doubt; see the notes after the results.", "structure": {"cell": {"a": 4.183, "b": 7.942, "c": 13.452, "alpha": 101.51, "beta": 99.46, "gamma": 101.13}, "sites": [["C", "2i", 0.0566, 0.3116, 0.4933], ["C", "2i", 0.0783, 0.2662, 0.6612], ["C", "2i", 0.1951, 0.8734, 0.3749], ["C", "2i", 0.2207, 0.8251, 0.5446], ["C", "2i", 0.2424, 0.8767, 0.9235], ["C", "2i", 0.3245, 0.852, 0.0229], ["C", "2i", 0.3558, 0.9249, 0.48], ["C", "2i", 0.4225, 0.027, 0.9027], ["H", "2i", 0.1805, 0.3891, 0.447], ["H", "2i", 0.2105, 0.3116, 0.7412], ["H", "2i", 0.3257, 0.8524, 0.6268], ["H", "2i", 0.2786, 0.942, 0.3186], ["O", "2i", 0.4679, 0.4858, 0.629], ["N", "2i", 0.2054, 0.3571, 0.5957], ["I", "2i", 0.1186, 0.3085, 0.1936], ["F", "2i", 0.1611, 0.7113, 0.0493], ["F", "2i", 0.3573, 0.0576, 0.8077]], "relaxed_in": "r²SCAN+rVV10", "starting_structure": "a measured one from the Crystallography Open Database"}, "values": {"refractive_index_at_long_wavelengths": 1.96, "electronic_permittivity": 3.85, "refractive_index_at_589_nm": 2.17, "refractive_index_at_589_nm_by_polarisation": {"at 39° from a": 1.57, "at 13° from c": 1.93, "at 52° from a": 2.82}, "birefringence_at_long_wavelengths": 0.846, "birefringence_at_589_nm": 1.255, "abbe_number": null, "onset_of_direct_absorption_at_1_per_μm_eV": 2.53, "onset_above_band_gap_eV": 0.0, "onset_of_direct_absorption_at_10_per_μm_eV": 2.57, "direct_absorption_at_589_nm_per_μm": 0, "efficiency_of_an_ideal_solar_cell_0.5_μm_thick_by_direct_absorption_percent": 11.9}, "ground_state": {"method": "r²SCAN+rVV10", "program": "dft", "energy_above_hull_meV_per_atom": 438, "magnetic_order": "none"}, "notes_on_the_results": {"notes": ["Every transition is moved up by 0.64 eV, which makes the least direct gap 2.53 eV, as in HSE06. That is also its band gap.", "The transition across r²SCAN+rVV10's least direct gap, at the zone-boundary point k = (0.5, 0, 0), is allowed: its Kane energy 2|p|²/m is 1.84 eV, as a mean over polarisations.", "Some polarisation reaches 1 per μm at 2.53 eV, and at 4.32 eV all of them do, a spread of 1.79 eV. The first polarisation lies at 47° from a and the last at 36° from a, 83° apart.", "Up to 10 eV, the mean ε₂, smoothed by 0.1 eV, has 5 peaks, of which the lowest in energy and the most prominent are 3.1 at 2.9 eV, 3.2 at 3.4 eV, 3.7 at 5.4 eV and 5.0 at 8.9 eV.", "The mean index rises by 0.6336 from 656 to 486 nm, for an Abbe number of 1.9, which doesn't count, since the crystal absorbs at or near those wavelengths.", "Sunlight (AM1.5G) offers 5.8 mA/cm² above the band gap of 2.53 eV, of which a film 500 nm thick on a mirror, with no reflection at its front, absorbs 5.8. With only the radiative loss of a perfect absorber with that gap, a film's efficiency would be 11.9%.", "Local fields, which are strong in a molecule or a molecular ion, would lower the index most along its bonds, and can halve the birefringence, though they hardly changed a carbonate's. If p, d or f levels of I form a band edge, spin–orbit coupling mixes them, which can shrink the spread between polarisations.", "The remaining notes are on the crystal's structure and ground state.", "In our tests on crystals of molecules, so narrow a gap in r²SCAN+rVV10 was typically 25 to 40% narrower than HSE06's, which may itself be too narrow."]}, "run_times": {"this_property": ["HSE06 single point with band energies (34 atoms, 30 k-points, bands at 5 k-points): 36 s on 32 vCPUs (Intel Xeon).", "r²SCAN+rVV10 single point with independent-particle optics (34 atoms, 48 k-points, 24-point k-mesh for the optics, 172 bands, k·p interpolation between the k-points): 26 s on 16 vCPUs (AMD EPYC).", "r²SCAN+rVV10 single point with independent-particle optics (34 atoms, 48 k-points, 1 k-point for the optics, 47 empty bands): 21 s on 16 vCPUs (AMD EPYC).", "Together these used 32 vCPU-minutes."]}}